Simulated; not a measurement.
{"material": "amorphous SiO₂/largely crystalline HfO₂ with an oxide layer of 50% Ra and 50% Yb", "family": "dipole layers between amorphous silica and largely crystalline hafnia", "design": {"dopant": "Yb", "codopant": "Ra", "share": 50}, "added_cations_1e14_per_cm2": {"Ra": 3.63, "Yb": 3.63}, "method": "Learned potentials made this structure. NEP89 quenched the two films, and PET-MAD relaxed them, and then, with every mass set to 25 u, melted the middle of the stack at 5000 K, held it at 3200 K for 4.5 ps, cooled it to 1400 K in 9 ps and then to 100 K, and relaxed it. r²SCAN in VASP at 420 eV (PAW, Γ point, dipole correction) then relaxed it for up to 12 steps, towards 0.12 eV/Å. Atoms tagged 0 stayed where the potentials put them, and those tagged 2 moved as one body. A threshold shift is the vacuum step of a blank, which is the same stack with a layer of HfO₂, less this stack's. The learned potential is poor for open 4f shells, so it melted Lu in place of Yb, and only the DFT relaxation tells the two apart. There Yb is trivalent, with its 4f electrons held in the core, so their levels are left out of the gap. Our DFT code has no PAW file of Eu, Gd or Yb with 4f in the core, so VASP calculated these cells. The undoped ones are our DFT code's.", "check_against_measurements": "This method missed its check: for six elements, differences between mean shifts were 0.32 V off, where 0.25 was allowed and predicting no change gives 0.44. That supports a large change's direction, and not its size. The other quantities are unchecked. No measured shift was compared for Ra. No measured shift was compared for Yb.", "limits": "There is no silicon channel, gate metal or fixed charge, and the layer was put at the interface by hand. The potentials have no explicit long-range electrostatics. PET-MAD's energies favour large dipoles more than r²SCAN's do, so it probably exaggerates differences between layers. The slab's free faces can set its gap. The melt's height is fixed by an assumed volume for each oxide, which the added thickness mostly repeats.", "note": "This is one small glass. Its step scatters from glass to glass by 0.6 to 1.2 V, depending on the layer, so only the mean of many is a prediction. A state's shares are of its weight inside VASP's PAW spheres, and another division would give other shares.", "zero_of_the_shifts": "The blank only adds HfO₂ to HfO₂, which should shift nothing, yet its vacuum step lies 0.26 ± 0.05 V from that of the stack with no layer, for an unknown cause. So the zero of these shifts is unsure by about that much, and those from the blank were mostly more negative than the measured ones.", "threshold_shift_of_all_cells_V": {"mean": -0.791, "standard_error": 0.085, "cells": 128, "mean_from_the_stack_with_no_layer": -0.526}, "r2SCAN": {"vacuum_step_hafnia_less_silica_eV": -0.249, "slab_gap_eV": 3.439, "highest_filled_state_shares": {"O": 0.94, "Si": 0.0, "Hf": 0.06, "Ra": 0.0, "Yb": 0.0}, "lowest_empty_state_shares": {"O": 0.27, "Si": 0.02, "Hf": 0.09, "Ra": 0.06, "Yb": 0.56}, "threshold_shift_V": -1.179, "largest_force_left_eV_per_angstrom": 0.25, "dopants": {"Ra": {"effective_coordination_number": 5.28, "oxygen_bond_angstrom": 2.739, "share_of_its_oxygens_on_Si": 0.06, "share_of_its_oxygens_on_Hf": 0.94}, "Yb": {"effective_coordination_number": 4.96, "oxygen_bond_angstrom": 2.172, "share_of_its_oxygens_on_Si": 0.29, "share_of_its_oxygens_on_Hf": 0.71}}, "Si_O_Si_bridges": 45, "oxygens_on_one_Si": 6, "O_O_bonds": 0}, "structure_from_the_learned_potentials": {"cell_angstrom": [10.5, 10.5, 30.0], "elements": "O Si Si Si O O O Si O O O Si Si O Si O Si Si Si O Si O O Si O O O Si Si O O O O O Si O O Si O O Si O O O O Si O O Si O O O O Si O Si O O O Si Si O O Si O O O O O O O O O O O O O O O Hf O O O Hf O O O Hf O O Hf O Hf O O O O Hf O O O Hf O O Hf O O Hf Hf Hf O O O Hf O Hf O O O O O Hf Hf Hf Hf O O O Hf Hf O O Hf O O O Hf Hf Hf O Hf O O O O O O O O O O Ra O Ra O Yb Ra Ra Yb Yb Yb O", "tags": "001111000001101110010001101001100011101001111100110101001111100011011110122121111112121212212111211222211221211221212212121221111222122211212221111111111111111111", "positions_angstrom": [[3.377, 3.662, 6.1], [4.443, 4.417, 7.084], [6.968, 6.348, 9.254], [3.566, 0.797, 12.594], [7.41, 6.853, 12.735], [1.334, 5.847, 11.47], [4.053, 10.207, 8.549], [3.452, 9.07, 7.546], [10.32, 10.194, 5.914], [0.429, 7.787, 7.197], [9.6, 4.135, 7.412], [3.56, 8.455, 12.312], [4.656, 10.072, 10.051], [0.727, 4.237, 5.457], [5.55, 2.693, 14.246], [4.097, 0.742, 11.052], [0.839, 7.367, 11.464], [1.226, 7.245, 8.546], [0.24, 4.218, 8.53], [2.399, 4.707, 13.502], [5.361, 7.169, 7.029], [0.87, 9.965, 8.369], [9.397, 2.346, 5.423], [8.258, 7.663, 11.653], [0.895, 1.176, 10.162], [4.699, 8.564, 6.642], [7.982, 3.542, 10.914], [9.644, 3.925, 5.825], [10.428, 0.563, 9.044], [1.916, 8.265, 12.27], [8.994, 0.107, 9.717], [4.219, 6.012, 6.962], [7.773, 5.666, 8.056], [6.551, 6.678, 6.037], [1.104, 1.929, 11.555], [5.455, 2.935, 10.686], [10.24, 3.898, 10.027], [0.819, 9.331, 6.869], [4.343, 1.91, 13.457], [2.749, 7.837, 8.384], [1.814, 3.294, 6.303], [8.067, 7.088, 10.175], [1.949, 1.053, 12.62], [3.77, 9.816, 13.224], [6.689, 3.07, 13.106], [2.393, 4.709, 11.902], [6.019, 4.172, 6.692], [0.948, 5.666, 8.642], [7.666, 10.405, 10.624], [6.28, 10.095, 9.852], [9.992, 1.498, 7.791], [9.849, 7.482, 12.222], [1.41, 1.772, 5.893], [4.803, 4.293, 10.063], [2.364, 9.515, 6.418], [7.235, 5.285, 6.547], [4.288, 7.263, 13.017], [1.958, 3.268, 11.328], [0.625, 7.845, 9.951], [9.487, 3.705, 11.463], [6.794, 2.684, 11.535], [4.112, 3.984, 8.609], [5.928, 7.349, 8.557], [10.37, 1.303, 6.209], [6.05, 5.316, 10.062], [10.112, 2.292, 12.106], [1.483, 3.366, 7.901], [7.997, 9.247, 11.71], [4.162, 8.72, 10.816], [9.524, 4.688, 12.713], [3.794, 4.959, 11.139], [8.346, 4.826, 5.43], [9.032, 3.794, 20.502], [3.51, 5.296, 22.759], [0.009, 0.045, 22.756], [10.354, 6.187, 18.82], [7.008, 7.823, 22.569], [3.476, 9.48, 18.98], [0.372, 8.835, 18.548], [1.649, 10.369, 19.192], [3.233, 6.867, 18.698], [4.131, 6.351, 15.625], [8.473, 9.796, 17.074], [0.01, 3.822, 24.145], [8.445, 4.888, 17.43], [8.758, 2.528, 24.516], [10.449, 1.129, 18.837], [1.759, 1.159, 23.039], [0.086, 3.091, 15.918], [5.258, 7.781, 24.524], [3.51, 3.821, 24.142], [8.972, 9.129, 20.387], [5.261, 1.158, 23.039], [0.611, 3.58, 18.461], [8.729, 6.675, 20.941], [8.76, 1.308, 20.895], [3.508, 2.57, 22.556], [1.572, 2.15, 17.12], [3.802, 4.093, 19.282], [1.763, 4.968, 24.576], [3.509, 0.043, 22.753], [8.759, 6.414, 23.056], [1.758, 2.528, 24.51], [1.715, 1.209, 20.904], [10.368, 4.813, 16.95], [8.76, 10.225, 24.573], [0.01, 5.298, 22.763], [7.093, 8.135, 20.448], [0.008, 9.078, 24.152], [8.457, 5.338, 19.421], [3.145, 2.836, 16.144], [5.259, 2.527, 24.511], [0.002, 2.573, 22.558], [3.103, 4.651, 15.323], [5.26, 4.967, 24.574], [8.61, 0.08, 18.976], [0.0, 7.825, 22.57], [8.756, 7.782, 24.531], [5.261, 1.764, 20.764], [7.008, 2.571, 22.556], [6.251, 1.843, 15.388], [8.759, 1.161, 23.042], [7.14, 2.604, 20.431], [5.261, 6.41, 23.052], [7.011, 3.82, 24.144], [5.269, 7.225, 20.767], [1.627, 0.224, 16.884], [6.688, 4.428, 19.798], [3.379, 7.955, 20.345], [3.509, 9.076, 24.148], [7.011, 5.296, 22.761], [1.76, 10.223, 24.57], [0.098, 2.56, 20.389], [5.258, 10.223, 24.571], [1.756, 7.782, 24.523], [8.761, 4.969, 24.577], [0.061, 7.825, 20.326], [3.356, 2.612, 20.452], [7.009, 9.076, 24.15], [1.631, 9.085, 20.754], [1.759, 6.411, 23.053], [7.01, 0.043, 22.756], [3.507, 7.821, 22.568], [6.693, 9.756, 19.44], [10.132, 6.594, 15.816], [2.809, 1.658, 18.712], [1.768, 6.602, 20.896], [5.089, 4.206, 14.656], [7.441, 1.736, 18.635], [1.875, 5.284, 16.788], [1.681, 3.76, 20.812], [5.194, 0.688, 17.692], [7.306, 1.154, 11.582], [2.13, 8.097, 16.436], [7.404, 6.846, 15.372], [8.545, 7.661, 16.975], [5.371, 5.422, 17.862], [8.825, 1.33, 15.025], [5.703, 6.317, 14.143], [9.062, 6.223, 14.015], [1.966, 5.208, 19.26], [7.41, 7.088, 18.708]]}, "structure_after_r2SCAN": {"cell_angstrom": [10.5, 10.5, 30.0], "elements": "O Si Si Si O O O Si O O O Si Si O Si O Si Si Si O Si O O Si O O O Si Si O O O O O Si O O Si O O Si O O O O Si O O Si O O O O Si O Si O O O Si Si O O Si O O O O O O O O O O O O O O O Hf O O O Hf O O O Hf O O Hf O Hf O O O O Hf O O O Hf O O Hf O O Hf Hf Hf O O O Hf O Hf O O O O O Hf Hf Hf Hf O O O Hf Hf O O Hf O O O Hf Hf Hf O Hf O O O O O O O O O O Ra O Ra O Yb Ra Ra Yb Yb Yb O", "tags": "001111000001101110010001101001100011101001111100110101001111100011011110122121111112121212212111211222211221211221212212121221111222122211212221111111111111111111", "positions_angstrom": [[3.377, 3.662, 6.1], [4.443, 4.417, 7.084], [6.965, 6.336, 9.266], [3.616, 0.718, 12.584], [7.507, 6.831, 12.805], [1.386, 5.795, 11.481], [4.053, 10.207, 8.549], [3.452, 9.07, 7.546], [10.32, 10.194, 5.914], [0.429, 7.787, 7.197], [9.6, 4.135, 7.412], [3.688, 8.37, 12.304], [4.704, 10.029, 10.035], [0.727, 4.237, 5.457], [5.598, 2.554, 14.259], [4.156, 0.689, 11.041], [0.913, 7.322, 11.472], [1.226, 7.245, 8.546], [0.24, 4.218, 8.53], [2.472, 4.659, 13.55], [5.361, 7.169, 7.029], [0.87, 9.965, 8.369], [9.397, 2.346, 5.423], [8.32, 7.611, 11.68], [0.916, 1.169, 10.142], [4.699, 8.564, 6.642], [8.007, 3.496, 10.924], [9.644, 3.925, 5.825], [10.428, 0.563, 9.044], [2.039, 8.188, 12.232], [9.005, 0.078, 9.687], [4.219, 6.012, 6.962], [7.773, 5.666, 8.056], [6.551, 6.678, 6.037], [1.127, 1.864, 11.573], [5.501, 2.887, 10.636], [10.254, 3.864, 10.012], [0.819, 9.331, 6.869], [4.351, 1.864, 13.434], [2.749, 7.837, 8.384], [1.814, 3.294, 6.303], [8.082, 7.015, 10.207], [1.992, 0.938, 12.575], [3.877, 9.741, 13.203], [6.681, 3.013, 13.095], [2.428, 4.65, 11.952], [6.019, 4.172, 6.692], [0.948, 5.666, 8.642], [7.685, 10.36, 10.601], [6.32, 10.048, 9.787], [9.992, 1.498, 7.791], [9.924, 7.453, 12.23], [1.41, 1.772, 5.893], [4.82, 4.244, 10.07], [2.364, 9.515, 6.418], [7.235, 5.285, 6.547], [4.449, 7.183, 12.99], [1.968, 3.216, 11.388], [0.651, 7.82, 9.966], [9.518, 3.638, 11.459], [6.816, 2.627, 11.536], [4.112, 3.984, 8.609], [5.928, 7.349, 8.557], [10.37, 1.303, 6.209], [6.047, 5.291, 10.042], [10.129, 2.226, 12.088], [1.483, 3.366, 7.901], [8.03, 9.184, 11.66], [4.26, 8.658, 10.794], [9.597, 4.664, 12.667], [3.825, 4.876, 11.169], [8.346, 4.826, 5.43], [9.208, 3.49, 20.502], [3.69, 5.032, 22.784], [0.189, -0.219, 22.781], [10.515, 5.932, 18.85], [7.188, 7.559, 22.594], [3.625, 9.223, 19.031], [0.457, 8.606, 18.633], [1.808, 10.115, 19.235], [3.386, 6.616, 18.766], [4.218, 6.212, 15.63], [8.57, 9.46, 17.231], [0.19, 3.558, 24.17], [8.641, 4.667, 17.451], [8.938, 2.264, 24.541], [10.604, 0.862, 18.912], [1.939, 0.894, 23.064], [0.311, 2.899, 15.957], [5.438, 7.516, 24.55], [3.69, 3.556, 24.167], [9.133, 8.818, 20.52], [5.441, 0.893, 23.064], [0.795, 3.323, 18.487], [8.908, 6.361, 20.986], [8.929, 1.022, 20.942], [3.688, 2.305, 22.581], [1.774, 1.92, 17.152], [3.97, 3.827, 19.303], [1.943, 4.704, 24.601], [3.689, -0.222, 22.778], [8.939, 6.15, 23.081], [1.938, 2.264, 24.535], [1.897, 0.939, 20.936], [10.568, 4.588, 16.994], [8.94, 9.961, 24.598], [0.19, 5.034, 22.788], [7.262, 7.845, 20.513], [0.188, 8.813, 24.177], [8.624, 5.045, 19.462], [3.291, 2.669, 16.158], [5.439, 2.263, 24.536], [0.182, 2.309, 22.583], [3.214, 4.488, 15.359], [5.44, 4.703, 24.6], [8.797, -0.251, 19.126], [0.18, 7.56, 22.595], [8.937, 7.518, 24.556], [5.44, 1.503, 20.773], [7.188, 2.307, 22.582], [6.253, 1.634, 15.365], [8.939, 0.897, 23.067], [7.322, 2.309, 20.434], [5.442, 6.145, 23.078], [7.191, 3.556, 24.169], [5.432, 6.96, 20.807], [1.743, 0.006, 16.913], [6.878, 4.11, 19.784], [3.54, 7.698, 20.386], [3.689, 8.812, 24.173], [7.191, 5.032, 22.786], [1.94, 9.959, 24.595], [0.289, 2.3, 20.43], [5.438, 9.959, 24.596], [1.937, 7.517, 24.548], [8.941, 4.705, 24.602], [0.227, 7.547, 20.379], [3.539, 2.352, 20.465], [7.19, 8.811, 24.176], [1.79, 8.815, 20.78], [1.94, 6.146, 23.078], [7.19, -0.221, 22.781], [3.687, 7.557, 22.593], [6.875, 9.493, 19.572], [10.292, 6.365, 15.818], [2.97, 1.391, 18.746], [1.937, 6.337, 20.939], [5.182, 4.068, 14.734], [7.679, 1.433, 18.644], [2.042, 5.093, 16.857], [1.865, 3.482, 20.837], [5.334, 0.367, 17.778], [7.302, 1.096, 11.545], [2.263, 7.866, 16.572], [7.527, 6.626, 15.445], [8.75, 7.351, 17.086], [5.535, 5.275, 17.893], [8.783, 1.178, 15.727], [5.784, 6.183, 14.213], [9.156, 6.122, 14.045], [2.146, 4.942, 19.295], [7.596, 6.815, 18.783]]}, "run_times": ["melt and quench of 2 cells with the learned potential PET-MAD, 64 runs (162 atoms): 2,057 to 6,083 s each on 4 vCPUs (AMD EPYC, Intel Xeon).", "r²SCAN relaxation in VASP, 128 runs (162 atoms): 1,213 to 7,098 s each on 16 vCPUs (AMD EPYC, Intel Xeon).", "HSE06 single point in VASP, 4 runs (162 atoms): 1,849 to 2,240 s each on 16 vCPUs (AMD EPYC, Intel Xeon)."]}